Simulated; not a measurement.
{"formula": "CuAl2Cr3Se8", "space_group": "R3m", "property": "altermagnetism and spin splitting", "method": {"name": "r²SCAN", "program": "dft", "known_error": "Its classing of a given order agreed with a second analysis for all 137 antiferromagnets in our tests, so it is as sure as the calculated order and structure."}, "notes": ["The remaining notes are on the crystal's structure and ground state.", "r²SCAN can choose the wrong magnetic order, or give one to a crystal that really has none."], "caution": "The crystal's structure or ground state is in some doubt; see the notes after the results.", "values": {"is_altermagnet": false, "largest_spin_moment_within_a_sphere_μB": 2.91}, "structure": {"cell": {"a": 7.423, "c": 18.18}, "sites": [["Cu", "3a", 0, 0, 0], ["Al", "3a", 0, 0, 0.2502], ["Al", "3a", 0, 0, 0.6331], ["Cr", "9b", 0.1715, 0.8285, 0.4578], ["Se", "3a", 0, 0, 0.383], ["Se", "3a", 0, 0, 0.8677], ["Se", "9b", 0.1576, 0.8424, 0.7124], ["Se", "9b", 0.178, 0.822, 0.2069]], "relaxed_in": "r²SCAN", "starting_structure": "a calculated one, made by putting other elements into a structure from the Materials Project or the Crystallography Open Database and relaxing it with the learned potential PET-OMat"}, "ground_state": {"method": "r²SCAN", "program": "dft", "energy_above_hull_meV_per_atom": 7, "magnetic_order": "antiferromagnetic"}, "notes_on_the_results": {"notes": ["In the calculated order, spins are parallel out to 3.82 Å, and opposed in half of the Cr–Cr pairs at 6.43 Å and in half at 7.42 Å. The real crystal's pattern can be another.", "It isn't an altermagnet, since a translation takes one spin's atoms to the other's, which makes the two spins' bands the same at every k-point. None of the orders that were searched is one.", "The remaining notes are on the crystal's structure and ground state.", "Without a U, the gap in r²SCAN of a compound with moments on an open d shell can be several times too narrow."]}}